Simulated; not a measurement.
{"formula": "K2RhF6", "space_group": "P-3m1", "property": "infrared spectrum", "method": {"name": "r²SCAN, from the harmonic vibrations at Γ and the Born charges, with those charges from Berry phases, and with the electronic permittivity in HSE06", "program": "dft", "known_error": "In our tests of r²SCAN on 200 measured infrared and Raman lines of 41 crystals, half of the frequencies were within 1.6% and nine in ten within 7%, soft ones worst, but no intensity was compared with a measurement; none of those tests was on a magnet."}, "notes": ["In our tests HSE06's electronic permittivity was 5% below the measured one in MnO, and 7 to 25% below PBEsol+U's in four oxides.", "By symmetry, the optical modes are 3A1g + 4Eg, seen in Raman spectra alone; 3A2u + 4Eu, seen in infrared spectra alone; and A1u + A2g, seen in neither.", "Only a few kinds of bond are examined in naming a mode's motion, so it may also stretch others.", "The lines are at their harmonic, transverse frequencies. Stability away from Γ wasn't calculated. Intensities are areas, averaged over directions and for a mole of the formula as it's written. A relative one has the largest as 100, and is null where symmetry forbids the line. Brackets give the direction of the field that is absorbed. Only the main shares of the kinetic energy are given.", "The remaining notes are on the crystal's structure and ground state.", "r²SCAN can choose the wrong magnetic order, or give one to a crystal that really has none."], "caution": "The crystal's structure or ground state is in some doubt; see the notes after the results.", "values": {"infrared_active_lines": 7, "strongest_line_cm-1": 583, "its_intensity_km_per_mol": 836, "total_intensity_km_per_mol": 1628, "highest_polar_longitudinal_frequency_cm-1": 642, "lines": [{"frequency_cm-1": 68, "symmetry": "A2g", "relative_intensity": null, "raman_active": false, "kinetic_energy": "F 100%", "motion": "turns RhF₆ groups"}, {"frequency_cm-1": 68, "symmetry": "Eg", "relative_intensity": null, "raman_active": true, "kinetic_energy": "F 88%", "motion": "turns RhF₆ groups"}, {"frequency_cm-1": 101, "symmetry": "A2u (∥ c)", "relative_intensity": 11, "raman_active": false, "kinetic_energy": "K 73%"}, {"frequency_cm-1": 107, "symmetry": "A1g", "relative_intensity": null, "raman_active": true, "kinetic_energy": "K 100%"}, {"frequency_cm-1": 122, "symmetry": "Eu (⊥ c)", "relative_intensity": 31, "raman_active": false, "kinetic_energy": "K 73%, F 15%"}, {"frequency_cm-1": 123, "symmetry": "Eg", "relative_intensity": null, "raman_active": true, "kinetic_energy": "K 86%"}, {"frequency_cm-1": 221, "symmetry": "Eu (⊥ c)", "relative_intensity": 1, "raman_active": false, "kinetic_energy": "F 99%", "motion": "bends RhF₆ groups"}, {"frequency_cm-1": 233, "symmetry": "Eg", "relative_intensity": null, "raman_active": true, "kinetic_energy": "F 100%", "motion": "bends RhF₆ groups"}, {"frequency_cm-1": 246, "symmetry": "A1g", "relative_intensity": null, "raman_active": true, "kinetic_energy": "F 100%", "motion": "bends RhF₆ groups"}, {"frequency_cm-1": 250, "symmetry": "A2u (∥ c)", "relative_intensity": 4, "raman_active": false, "kinetic_energy": "F 76%, Rh 24%", "motion": "bends RhF₆ groups"}, {"frequency_cm-1": 261, "symmetry": "A1u", "relative_intensity": null, "raman_active": false, "kinetic_energy": "F 100%", "motion": "bends RhF₆ groups"}, {"frequency_cm-1": 289, "symmetry": "Eu (⊥ c)", "relative_intensity": 4, "raman_active": false, "kinetic_energy": "F 81%, Rh 19%", "motion": "bends RhF₆ groups"}, {"frequency_cm-1": 341, "symmetry": "Eg", "relative_intensity": null, "raman_active": true, "kinetic_energy": "F 98%", "motion": "stretches Rh–F antisymmetrically"}, {"frequency_cm-1": 579, "symmetry": "A2u (∥ c)", "relative_intensity": 44, "raman_active": false, "kinetic_energy": "F 73%, Rh 27%", "motion": "stretches Rh–F antisymmetrically"}, {"frequency_cm-1": 583, "symmetry": "Eu (⊥ c)", "relative_intensity": 100, "raman_active": false, "kinetic_energy": "F 66%, Rh 33%", "motion": "stretches Rh–F antisymmetrically"}, {"frequency_cm-1": 586, "symmetry": "A1g", "relative_intensity": null, "raman_active": true, "kinetic_energy": "F 100%", "motion": "stretches Rh–F symmetrically"}]}, "structure": {"cell": {"a": 5.716, "c": 4.61}, "sites": [["K", "2d", "1/3", "2/3", 0.286], ["Rh", "1a", 0, 0, 0], ["F", "6i", 0.1618, 0.8382, 0.7707]], "relaxed_in": "r²SCAN", "starting_structure": "a calculated one from the Materials Project"}, "ground_state": {"method": "r²SCAN", "program": "dft", "energy_above_hull_meV_per_atom": 0, "magnetic_order": "antiferromagnetic"}, "notes_on_the_results": {"notes": ["The Born charges, as means over directions and each element's atoms, are 1.27 for K, 3.14 for Rh and −0.95 for F. A line's dipole needn't follow from the mean Born charges, since their principal values run from −1.72 to −0.52 for F.", "The remaining notes are on the crystal's structure and ground state.", "Learned potentials relaxed some other structures of this formula and put them higher, and DFT didn't calculate them, so one may still be lower.", "Without a U, the gap in r²SCAN of a compound with moments on an open d shell can be several times too narrow.", "The ground state leaves out spin–orbit coupling, which is strong on Rh, and can change or remove the moments, and with them the order and any gap."]}, "run_times": {"this_property": ["r²SCAN finite-difference Γ-point phonons with their ground state (18 atoms, 196 k-points, spin-polarised): 3.8 min on 16 vCPUs (AMD EPYC).", "r²SCAN single point with Berry-phase polarisation, 8 runs (18 atoms, 196 k-points, spin-polarised): 9 to 52 s each on 16 vCPUs (AMD EPYC), summing to 4.3 min.", "HSE06 single point (18 atoms, 36 k-points, spin-polarised): 21 s on 16 vCPUs (AMD EPYC).", "HSE06 DFPT permittivity and Born charges with their ground state (18 atoms, 36 k-points, further k-points of its own for the field's response, spin-polarised): 3.0 min on 32 vCPUs (AMD EPYC).", "Together these used 3.9 vCPU-hours."]}}